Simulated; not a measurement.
{"material": "amorphous Si₇₀Ba₃₀ oxide", "family": "silicate glasses and oxynitrides", "design": {"base": "Si", "second": "Ba", "second_percent": 30, "third": null, "third_percent": 0, "fourth": null, "fourth_percent": 0, "nitrogen": 0}, "nominal_atomic_percent": {"Ba": 11.11, "O": 62.96, "Si": 25.93}, "method": "One cell of this glass, which learned potentials quenched from the melt and DFT then relaxed. One cell's values scatter about the glass's. Springs kept the hot anions from pairing. So fast a quench leaves more disorder than a real glass has, and the composition may really crystallise or unmix. VASP then calculated the cells in r²SCAN+rVV10 at one k-point, without spin. A cell counts as relaxed if no force is over 0.15 eV/Å. A learned potential proposes how the ions follow a strain or a field, and directions in which it slides are pinned. That can leave one cell's modulus a fifth too high. The moduli are Voigt's averages, an upper bound. Neighbours are counted within 1.32 times the cation's usual distance to its three nearest anions, and their means are over the cations. The mean bond length averages each kind of bond's median. The formation energy is from the elements' crystals and molecules, whose runs had their own cutoff and k-meshes, with no correction. The electrons' responses are plain r²SCAN's. The spectrum is of independent electrons on a finer mesh, with the empty bands raised by HSE06's shift. Tauc's line is fitted where α is 30,000 to 200,000 per cm, and no gap is given where it ends well below the cells' lowest transitions. The index is at 633 nm, from ε∞ in a finite field, with that spectrum's dispersion.", "check_against_measurements": {"summary": "Against measurements on dense films and bulk glasses of oxides and oxynitrides, this method's mean error, and its root-mean-square error in a change, were: density 1% low and 5% (45 cases); Young's modulus 18% low and 21% (29 cases); index 1% high and 3% (34 cases); dielectric constant κ 3% low and 37% (76 cases); Tauc gap 13% low and 23% (31 cases, and 1 with no value). Over amorphous materials of all sorts, they were 1% high and 2% for 50 bond lengths, and 1% high and 13% for 53 coordination numbers. No formation energy or thermal conductivity was compared.", "properties": {"density": {"bar": "met", "least_change_taken_as_resolved": "12%"}, "Young's modulus": {"bar": "missed, with an error in a change of 21% (23% among films), against a bar of 11% and 64% for predicting no change", "least_change_taken_as_resolved": "26%"}, "refractive index": {"bar": "missed, with an error in a change of 4.1% among films, against a bar of 3.5% and 19% for predicting no change", "least_change_taken_as_resolved": "7%"}, "dielectric constant κ": {"bar": "missed, with an error in a change of 37% (45% among films), against a bar of 15% and 90% for predicting no change", "least_change_taken_as_resolved": "57%"}, "Tauc gap": {"bar": "missed, with an error in a change of 23%, against a bar of 9% and 39% for predicting no change", "least_change_taken_as_resolved": "26%"}, "mean bond length": {"bar": "missed, with an error in a change of 2.7% among films, against a bar of 2% and 22% for predicting no change", "least_change_taken_as_resolved": "4%"}, "mean coordination number": {"bar": "missed, with an error in a change of 13% (15% among films), against a bar of 10% and 69% for predicting no change", "least_change_taken_as_resolved": "17%"}}}, "atoms_in_the_cell": {"Ba": 12, "O": 64, "Si": 26}, "density_g_per_cm3": 3.609, "youngs_modulus_gpa": 59.501, "mean_coordination": 5.395, "mean_bond_length_angstrom": 2.247, "formation_energy_ev_per_atom": -3.123, "bulk_modulus_gpa": 47.478, "shear_modulus_gpa": 23.042, "failures": [], "structure_from_the_learned_potential": {"cubic_cell_side_angstrom": 11.683, "positions_angstrom": {"Ba": [[11.367, 4.83, 1.29], [5.222, 0.04, 10.203], [1.147, 8.576, 11.57], [7.916, 6.605, 6.917], [5.964, 7.671, 10.288], [3.149, 6.151, 2.654], [6.455, 11.434, 3.407], [10.222, 3.563, 7.58], [7.657, 10.957, 7.107], [6.041, 3.797, 0.476], [1.448, 9.735, 3.866], [4.295, 5.34, 6.858]], "O": [[2.769, 5.521, 9.465], [9.959, 6.722, 11.26], [0.436, 0.217, 4.078], [2.593, 1.506, 1.26], [1.002, 7.587, 5.955], [5.269, 8.93, 2.939], [2.893, 8.692, 1.817], [3.796, 11.031, 2.317], [7.264, 3.179, 7.109], [8.42, 10.453, 4.355], [1.409, 3.751, 2.728], [11.172, 0.624, 6.551], [9.933, 1.816, 4.716], [4.725, 4.068, 2.728], [7.459, 5.974, 0.25], [2.514, 10.303, 10.134], [10.204, 1.706, 10.143], [8.142, 8.507, 0.455], [7.883, 3.336, 4.593], [4.474, 5.851, 11.537], [3.012, 3.646, 4.802], [0.62, 2.558, 11.504], [10.055, 8.354, 4.055], [3.123, 8.994, 6.636], [4.139, 1.599, 3.484], [0.956, 0.26, 8.589], [6.314, 5.064, 8.591], [5.039, 9.603, 0.335], [8.309, 1.563, 2.647], [0.588, 2.684, 5.222], [5.38, 3.315, 5.246], [3.023, 3.685, 11.396], [10.596, 5.711, 6.258], [5.176, 10.241, 8.006], [0.467, 0.003, 11.097], [9.347, 5.715, 8.817], [10.349, 9.306, 1.592], [1.322, 5.411, 7.323], [10.636, 8.143, 9.213], [6.75, 1.077, 5.524], [1.665, 7.743, 8.506], [10.415, 1.114, 1.026], [5.471, 9.305, 5.535], [8.115, 8.993, 9.084], [5.202, 7.605, 7.614], [10.279, 10.6, 8.357], [8.848, 8.771, 6.332], [4.896, 6.842, 4.613], [9.426, 6.827, 2.014], [9.796, 3.726, 2.758], [1.093, 5.293, 4.747], [7.368, 7.975, 4.301], [0.134, 5.891, 9.663], [8.201, 3.184, 9.456], [8.386, 11.101, 1.123], [7.861, 0.479, 9.432], [5.236, 1.214, 1.065], [1.863, 6.052, 0.219], [5.655, 2.573, 9.378], [2.613, 1.301, 10.327], [8.108, 1.837, 0.038], [9.862, 10.045, 10.844], [0.725, 9.903, 6.978], [0.322, 7.518, 2.446]], "Si": [[1.451, 6.137, 8.772], [8.519, 1.719, 10.115], [6.719, 3.517, 8.683], [10.314, 6.601, 9.662], [3.043, 5.325, 11.116], [11.242, 1.315, 11.34], [2.254, 2.296, 11.581], [3.957, 0.959, 1.965], [9.156, 9.768, 0.583], [1.446, 3.737, 4.296], [11.431, 1.255, 5.02], [5.729, 8.166, 4.341], [8.685, 8.954, 4.763], [11.607, 11.169, 7.619], [8.813, 0.994, 1.233], [4.768, 9.047, 7.042], [10.487, 7.951, 2.568], [9.056, 2.699, 3.655], [9.608, 9.432, 9.325], [4.346, 3.162, 3.963], [1.713, 11.632, 9.997], [1.644, 8.577, 7.099], [6.823, 2.637, 5.626], [8.643, 6.925, 0.581], [4.272, 9.515, 1.715], [0.427, 6.033, 6.016]]}}, "structure_relaxed_by_dft": {"cubic_cell_side_angstrom": 11.611, "positions_angstrom": {"Ba": [[11.277, 4.803, 1.203], [5.282, 11.596, 10.147], [1.043, 8.525, 11.465], [7.809, 6.244, 6.534], [5.965, 7.594, 10.094], [3.152, 6.126, 2.571], [6.476, 11.262, 3.404], [10.212, 3.512, 7.547], [7.598, 10.86, 7.083], [5.983, 3.775, 0.449], [1.444, 9.663, 3.816], [4.177, 5.295, 6.812]], "O": [[2.674, 5.398, 9.356], [9.814, 6.699, 11.159], [0.449, 0.227, 4.052], [2.629, 1.497, 1.304], [0.893, 7.554, 5.911], [5.181, 8.762, 2.856], [2.817, 8.658, 1.716], [3.816, 10.935, 2.331], [7.258, 3.087, 7.127], [8.485, 10.38, 4.459], [1.425, 3.746, 2.644], [11.129, 0.688, 6.535], [9.86, 1.815, 4.709], [4.738, 4.038, 2.715], [7.346, 5.958, 0.274], [2.492, 10.177, 10.041], [10.185, 1.736, 10.118], [8.078, 8.493, 0.521], [7.865, 3.399, 4.649], [4.436, 5.862, 11.388], [3.002, 3.627, 4.754], [0.675, 2.546, 11.447], [10.018, 8.215, 4.116], [3.061, 8.915, 6.529], [4.192, 1.565, 3.507], [0.987, 0.311, 8.565], [6.248, 5.04, 8.474], [5.026, 9.548, 0.288], [8.229, 1.616, 2.677], [0.584, 2.712, 5.162], [5.361, 3.309, 5.268], [3.069, 3.664, 11.343], [10.456, 5.595, 6.075], [5.117, 10.184, 7.891], [0.51, 11.605, 11.072], [9.181, 5.777, 8.65], [10.292, 9.243, 1.689], [1.2, 5.349, 7.243], [10.528, 8.159, 9.166], [6.745, 1.061, 5.446], [1.626, 7.669, 8.437], [10.374, 1.131, 1.073], [5.403, 9.234, 5.423], [8.016, 9.137, 9.169], [5.136, 7.535, 7.499], [10.221, 10.619, 8.358], [8.671, 8.54, 6.365], [4.926, 6.709, 4.592], [9.35, 6.76, 2.019], [9.759, 3.756, 2.777], [1.119, 5.303, 4.663], [7.332, 7.955, 4.178], [0.027, 5.848, 9.568], [8.192, 3.247, 9.447], [8.346, 11.063, 1.196], [7.866, 0.538, 9.354], [5.274, 1.17, 1.076], [1.817, 6.008, 0.162], [5.665, 2.581, 9.435], [2.679, 1.258, 10.309], [8.079, 1.862, 0.066], [9.872, 10.025, 10.875], [0.698, 9.875, 6.953], [0.33, 7.394, 2.443]], "Si": [[1.362, 6.069, 8.694], [8.504, 1.766, 10.078], [6.695, 3.513, 8.669], [10.148, 6.61, 9.551], [3.014, 5.289, 10.999], [11.214, 1.31, 11.314], [2.304, 2.275, 11.544], [3.995, 0.933, 1.986], [9.12, 9.727, 0.663], [1.447, 3.739, 4.215], [11.37, 1.274, 4.985], [5.688, 8.067, 4.263], [8.648, 8.844, 4.802], [11.549, 11.159, 7.602], [8.767, 1.034, 1.28], [4.708, 8.98, 6.937], [10.429, 7.845, 2.61], [9.003, 2.739, 3.675], [9.54, 9.475, 9.342], [4.357, 3.14, 3.957], [1.748, 11.546, 9.957], [1.586, 8.528, 7.041], [6.801, 2.615, 5.627], [8.538, 6.9, 0.605], [4.226, 9.436, 1.647], [0.357, 5.988, 5.908]]}}, "run_times": ["melt and quench on the learned potential PET-MAD-S 1.6 (with VASP's single points, to correct its pressure), 6 runs (100 to 102 atoms): 6,418 to 8,097 s each on 4 vCPUs (AMD EPYC).", "r²SCAN+rVV10 relaxation in VASP, 6 runs (100 to 102 atoms): 406 to 955 s each on 16 vCPUs (AMD EPYC, Intel Xeon).", "r²SCAN response to a field in VASP, 4 runs (100 atoms): 1,540 to 2,280 s each on 16 vCPUs (AMD EPYC).", "r²SCAN+rVV10 force constants in VASP, 4 runs (100 atoms): 793 to 1,012 s each on 16 vCPUs (AMD EPYC).", "r²SCAN+rVV10 elastic constants in VASP, 6 runs (100 to 102 atoms): 1,053 to 1,857 s each on 16 vCPUs (AMD EPYC).", "HSE06 levels in VASP, 4 runs (100 atoms): 206 to 255 s each on 16 vCPUs (AMD EPYC, Intel Xeon).", "r²SCAN optical spectrum in VASP, 4 runs (100 atoms): 782 to 1,418 s each on 16 vCPUs (AMD EPYC)."]}